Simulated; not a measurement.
{"formula": "HgI", "space_group": "I4/mmm", "property": "effective masses", "method": {"name": "r²SCAN+rVV10 without spin–orbit coupling or phonons, as the bare bands' conductivity masses, averaged over each edge's carriers at 300 K", "program": "The DFT code and BoltzTraP2 26.3.1", "known_error": "We have no test on crystals of molecules, whose masses depend strongly on the functional, and whose real carriers often hop as small polarons."}, "notes": ["A carrier's mass is the harmonic mean over directions.", "The distance to the next band is the least at one k-point, among the states within 0.1 eV of the edge.", "Spin–orbit coupling on its heavy atoms can change the masses markedly.", "Coordinates of k are in the reciprocal axes of the conventional cell."], "caution": "The crystal's structure or ground state is in some doubt; see the notes after the results.", "structure": {"cell": {"a": 4.89, "c": 11.753}, "sites": [["Hg", "4e", 0, 0, 0.1111], ["I", "4e", 0, 0, 0.3467]], "relaxed_in": "r²SCAN+rVV10", "starting_structure": "a measured one from the Crystallography Open Database"}, "values": {"electron_mass_mₑ": 0.21, "electron_masses_by_direction_mₑ": {"in the ab plane": 0.78, "along c": 0.087}, "electron_density_of_states_mass_mₑ": 0.61, "effective_density_of_conduction_states_at_300_K_per_cm3": 1.2e+19, "conduction_bottom_at": "near k = (0, 0, 0.62)", "distance_to_the_next_conduction_band_eV": 3.31, "hole_mass_mₑ": 0.66, "hole_masses_by_direction_mₑ": {"in the ab plane": 0.48, "along c": 2.9}, "hole_density_of_states_mass_mₑ": 2.6, "effective_density_of_valence_states_at_300_K_per_cm3": 1e+20, "valence_top_at": "near k = (0.4, 0, 0)", "distance_to_the_next_valence_band_eV": 0.17}, "ground_state": {"method": "r²SCAN+rVV10", "program": "dft", "energy_above_hull_meV_per_atom": 0, "magnetic_order": "none"}, "notes_on_the_results": {"notes": ["The remaining notes are on the crystal's structure and ground state.", "In our tests on crystals of molecules, so narrow a gap in r²SCAN+rVV10 was typically 25 to 40% narrower than HSE06's, which may itself be too narrow."]}, "run_times": {"this_property": ["r²SCAN+rVV10 single point with band energies, 5 runs (4 atoms, 75 k-points): from 6 s (bands at 1 k-point) to 15 s (bands at 260 k-points) on 4 vCPUs (AMD EPYC), summing to 55 s.", "r²SCAN+rVV10 single point with band energies, 2 runs (4 atoms, 75 k-points, bands at 320 k-points): 6 to 8 s each on 16 vCPUs (AMD EPYC).", "BoltzTraP2, band interpolation and Boltzmann transport (4 atoms, 3 bands, 772 irreducible k-points): 25 s on 4 vCPUs (AMD EPYC).", "Together these used 9.1 vCPU-minutes."]}}